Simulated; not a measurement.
{"formula": "Na2MgSnSe4", "space_group": "C2", "property": "spin–orbit splittings at the band edges", "method": {"name": "r²SCAN with spin–orbit coupling", "program": "dft", "known_error": "In our tests on 11 semiconductors with no atom heavier than tellurium, r²SCAN's split-off energies were typically 5% under the measured ones (in Carrier and Wei, arXiv:cond-mat/0403409), while its gaps are usually too narrow, and its spin splittings have had only one test against measurement (Sakano et al., arXiv:1205.3005)."}, "notes": ["The bands, and so the gap, were made self-consistent with spin–orbit coupling, with no atom moved.", "Coordinates of k are in the reciprocal axes of the conventional cell.", "The remaining notes are on the crystal's structure and ground state.", "The gap in r²SCAN+rVV10 is typically 20 to 30% too narrow, by our tests."], "caution": "Some of these results are doubtful; see the notes after them.", "values": {"r²SCAN_gap_without_the_coupling_eV": 1.92, "r²SCAN_gap_with_the_coupling_eV": 1.84, "valence_top_at": "near k = (0.01, 0, −0.02)", "conduction_bottom_at": "Γ", "valence_spin_splitting_meV": 5, "valence_spin_splitting_coefficient_α_eV_Å": 0.14, "conduction_spin_splitting_meV": 0, "conduction_spin_splitting_coefficient_α_eV_Å": 0.12}, "structure": {"cell": {"a": 8.811, "b": 8.779, "c": 6.945, "beta": 129.49}, "sites": [["Na", "2a", 0, 0, 0], ["Na", "2b", 0, 0.221, 0.5], ["Mg", "2a", 0, 0.4432, 0], ["Sn", "2b", 0, 0.6682, 0.5], ["Se", "4c", 0.2174, 0.501, 0.468], ["Se", "4c", 0.2267, 0.7781, 0.9395]], "relaxed_in": "r²SCAN+rVV10", "starting_structure": "a calculated one, made by putting other elements into a structure from the Materials Project or the Crystallography Open Database and relaxing it with the learned potential PET-OMat"}, "ground_state": {"method": "r²SCAN+rVV10", "program": "dft", "energy_above_hull_meV_per_atom": 35, "magnetic_order": "none"}, "notes_on_the_results": {"notes": ["Without the coupling, the valence edge at Γ has three levels within 545 meV. With it, the second pair of levels there lies 213 meV lower than the first, and the third 708 meV lower. The closest fit to one threefold level has a split-off energy of 382 meV. That doesn't count as a value, since levels so far apart may be unrelated, and fit by chance.", "Without the coupling, the conduction edge isn't a threefold level that lies clear of the other bands, so it gets no split-off energy.", "Spins at the valence edge: the band's two branches lie 5.2 meV apart. The edge lies 0.019 Å⁻¹ from Γ, where time reversal makes them meet, and 1.1 meV higher than the band there. Near Γ they part by 2αk, with a linear coefficient α of 0.14 eV Å roughly along [0 0 1], 0.09 roughly along [1 0 1], and next to nothing at right angles to both. The spins mix Rashba's pattern with Dresselhaus's. Their component along any one axis makes up at most 89% of their squared length, with each direction of k weighted by its splitting squared. But the spin–orbit field that splits the branches keeps less to one axis than the spins do, since they follow it more fully along some axes than along others. The field's share, which is the largest α² over the sum of α² along α's three principal axes, is 72%, and counts as the overall share. Rashba's pattern makes up 76% of the spins' squared length, with the same weights.", "Spins at the conduction edge: the band's two branches lie within 1 meV of each other. Near Γ they part by 2αk, with a linear coefficient α of 0.12 eV Å along [3 0 1] and under 0.05 across it. The spins mix Rashba's pattern with a radial one. Their component along any one axis makes up at most 86% of their squared length, with each direction of k weighted by its splitting squared. Rashba's pattern makes up 77% of the spins' squared length, with the same weights.", "The remaining notes are on the crystal's structure and ground state.", "The crystal's relaxation moved far from the starting structure.", "The crystal lies 35 meV per atom above another structure of this formula, one from our own calculations in space group P2/c."]}, "run_times": {"this_property": ["r²SCAN single point, 2 runs (8 atoms): 15 s (48 k-points) and 34 s (200 k-points) on 4 vCPUs (Intel Xeon).", "r²SCAN single point with band energies, 2 runs (8 atoms, 48 k-points): 6 s (bands at 5 k-points) and 18 s (bands at 106 k-points) on 4 vCPUs (Intel Xeon).", "r²SCAN+SOC single point with band energies (8 atoms, 48 k-points, with a search for the band edges over many further k-points): 45 s on 16 vCPUs (Intel Xeon).", "Together these used 17 vCPU-minutes."]}}